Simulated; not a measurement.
{"material": "Ni₂In on 6H-SiC(000-1)", "family": "contacts to silicon carbide", "design": {"semiconductor": "6H-SiC", "face": "(000-1)", "contact": "Ni2In"}, "name": "Ni₂In on 6H-SiC(000-1)", "semiconductor": "6H-SiC", "semiconductor_face": "(000-1)", "contact": "Ni2In", "contact_structure": "relaxed from COD 7063465", "contact_space_group": "P6_3/mmc", "spin": "none, so any magnetic order is left out", "terminating_element": null, "segregated_element": null, "method": "Periodic cells of alternating semiconductor and contact, each with two interfaces and its own orientation of the contact, which takes the strain. The learned potential PET-MAD chose each cell's endings and arrangement. Our DFT code then relaxed all but the semiconductor's middle in r²SCAN (PAW, 480 eV). A barrier joins r²SCAN's Fermi level to the bulk's HSE06 band edges through the electrostatic potential in that middle, with spin–orbit coupling in the valence edge. It is the named face's, and the interface energy is the mean of that face's and the opposite one's. The interface energy is against the bulk semiconductor and a bulk supercell of the strained contact that is free to distort, at the chemical potentials given, which are in the middle of any range that is left free, and against the pure element for any added atoms. That supercell has the area in which the cell was searched, and is at least 8 Å thick. The interface energy with no reservoir has each cell at the potentials that favour it least, of those that the two crystals allow. A relaxation has settled once its forces are under 0.12 eV/Å and the next step promises under 0.03 eV, or once they are under 0.35 eV/Å and two steps have gained under 0.03 eV.", "check_against_measurements": {"summary": "This method failed its comparison with measurements on such contacts. Against 8 published barriers of cleanly laid or reacted contacts on bare 6H-SiC, it was 0.39 eV off (root mean square), and 0.18 eV too high on average. Seven more, on oxygen-covered 3C-SiC, were 0.71 eV too low. Over all 15, the difference between two contacts was 0.51 eV off, which is worse than the 0.41 eV of predicting none, and had the right sign in only 12 of 23 pairs that differ by 0.2 eV or more. Most compounds, and interface energies, are unchecked. The calculated gaps are 0.11 to 0.14 eV under the measured ones in Hara's thesis (Kyoto University). So these values are this method's, and aren't known to be a real contact's.", "properties": {}}, "notes": ["on this polar face the barrier is rough, as the potential's slope in the semiconductor's middle is followed in a straight line to the face", "every interface is clean and at 0 K; the search lets the outer 3 to 4 Å of each crystal mix, which for a reactive metal can take up most or all of the contact, as that may be only 11 Å thick", "the search is short and can miss the lowest arrangement, and the barriers have no image lowering or band bending", "the k-mesh is shifted to leave out the zone's centre, so states at a band's very edge aren't sampled; a negative barrier means that the Fermi level lies in the band, and its size is rough", "VASP supplied the band edges' small steps from the k-mesh to the true extrema, and the spin–orbit shift", "the search could add or remove outer atoms, so the element that meets the contact needn't be the one that usually ends this face"], "electron_barrier_eV": 1.22, "hole_barrier_eV": 1.69, "hse06_band_gap_eV": 2.91, "interface_energy_J_per_m2": 0.87, "interface_energy_with_no_reservoir_J_per_m2": 1.22, "values_are": "means over the cells", "cells_without_a_result": 0, "barrier_standard_error_eV": 0.19, "barrier_standard_error_is": "from the 0.27 eV by which such a contact's cells usually scatter", "chemical_potentials_against_the_elements_eV": {"Si": -0.36, "C": -0.36, "Ni": -0.01, "In": -0.02}, "cells": [{"contact_face": "(10-10)", "contact_strains_percent": [2.8, -3.8], "area_angstrom2": 65.6, "formula": "C72In18Ni41Si80", "electron_barrier_eV": 1.32, "hole_barrier_eV": 1.59, "interface_energy_J_per_m2": 0.85, "rough_electron_barrier_at_the_opposite_face_eV": 1.14, "k_mesh": [6, 2, 1], "largest_force_eV_per_angstrom": 0.111, "relaxation_settled": true, "thickest_mixed_layer_angstrom": 0.0, "contact_atoms": 59, "contact_atoms_over_3.6_angstrom_from_the_semiconductors": 34, "structure_from_the_learned_potential": {"lattice_angstrom": [[4.615, 2.664, 0.0], [-6.153, 10.658, 0.0], [-1.762, 0.147, 36.904]], "species": ["Ni", "Ni", "Ni", "In", "In", "In", "In", "In", "In", "Ni", "Ni", "Ni", "Ni", "Ni", "Ni", "Ni", "Ni", "Ni", "Si", "Si", "Si", "Si", "Si", "Si", "Si", "Si", "C", "C", "C", "C", "C", "C", "C", "C", "Si", "Si", "Si", "Si", "Si", "Si", "Si", "Si", "C", "C", "C", "C", "C", "C", "C", "C", "Si", "Si", "Si", "Si", "Si", "Si", "Si", "Si", "C", "C", "C", "C", "C", "C", "C", "C", "Si", "Si", "Si", "Si", "Si", "Si", "Si", "Si", "C", "C", "C", "C", "C", "C", "C", "C", "Si", "Si", "Si", "Si", "Si", "Si", "Si", "Si", "C", "C", "C", "C", "C", "C", "C", "C", "Si", "Si", "Si", "Si", "Si", "Si", "Si", "Si", "C", "C", "C", "C", "C", "C", "C", "C", "Si", "Si", "Si", "Si", "Si", "Si", "Si", "Si", "C", "C", "C", "C", "C", "C", "C", "C", "Si", "Si", "Si", "Si", "Si", "Si", "Si", "Si", "C", "C", "C", "C", "C", "C", "C", "C", "Si", "Si", "Si", "Si", "Si", "Si", "Si", "Si", "C", "C", "C", "C", "C", "C", "C", "C", "Si", "Si", "Si", "Si", "Si", "Si", "Si", "Si", "Ni", "Ni", "Ni", "Ni", "Ni", "Ni", "Ni", "Ni", "Ni", "In", "In", "In", "In", "In", "In", "Ni", "Ni", "Ni", "Ni", "Ni", "Ni", "Ni", "Ni", "Ni", "Ni", "Ni", "In", "In", "In", "In", "In", "In", "Ni", "Ni", "Ni", "Ni", "Ni", "Ni", "Ni", "Ni", "Ni"], "cartesian_positions_angstrom": [[1.222, 4.858, -14.613], [-2.888, 11.957, -14.643], [-1.368, 8.065, -14.727], [-1.12, 3.583, -14.471], [-5.151, 10.578, -14.424], [-3.658, 6.743, -14.396], [2.046, 2.956, -13.206], [-2.083, 10.048, -13.235], [-0.034, 6.489, -13.214], [-0.285, 1.62, -12.79], [-2.32, 5.159, -12.567], [-4.381, 8.732, -12.565], [-2.278, 7.571, -12.422], [2.218, 5.436, -12.324], [-1.885, 12.517, -12.316], [-4.282, 11.261, -12.048], [-0.086, 3.993, -12.068], [0.005, 8.887, -11.922], [-0.047, 1.751, -10.541], [-1.602, 4.484, -10.436], [-4.612, 9.694, -10.434], [-3.062, 12.433, -10.379], [1.542, 4.461, -10.384], [-3.045, 7.125, -10.369], [-1.536, 9.748, -10.355], [-0.019, 7.122, -10.349], [1.516, 0.877, -9.837], [-0.022, 3.544, -9.84], [3.061, 3.548, -9.768], [-1.538, 11.521, -9.749], [1.515, 6.234, -9.747], [0.017, 8.895, -9.721], [-1.535, 6.228, -9.717], [-3.067, 8.883, -9.717], [-0.006, 3.552, -7.92], [1.534, 0.885, -7.92], [3.076, 3.554, -7.886], [1.535, 6.221, -7.855], [-1.538, 11.544, -7.856], [-1.533, 6.22, -7.841], [-3.074, 8.887, -7.841], [0.005, 8.886, -7.834], [1.53, 2.661, -7.286], [-6.15, 10.662, -7.267], [-1.535, 2.668, -7.266], [0.003, 5.317, -7.251], [-3.085, 10.668, -7.251], [-4.614, 7.996, -7.231], [-3.074, 5.332, -7.231], [-1.533, 7.999, -7.226], [-4.615, 7.996, -5.339], [-3.081, 10.665, -5.352], [-3.074, 5.328, -5.339], [-1.536, 7.995, -5.336], [-1.533, 2.665, -5.361], [0.004, 5.321, -5.352], [0.003, 0.005, -5.362], [1.536, 2.664, -5.372], [-1.54, 11.551, -4.722], [1.536, 0.892, -4.724], [0.003, 8.883, -4.712], [-3.077, 8.886, -4.717], [1.541, 6.214, -4.722], [-1.534, 6.216, -4.717], [3.075, 3.552, -4.733], [0.002, 3.548, -4.724], [-1.538, 11.546, -2.831], [1.538, 0.888, -2.831], [0.0, 8.882, -2.831], [-3.077, 8.882, -2.831], [1.538, 6.217, -2.831], [-1.538, 6.217, -2.831], [3.077, 3.553, -2.831], [0.0, 3.553, -2.831], [-3.077, 12.434, -2.204], [0.0, 1.776, -2.204], [-1.538, 9.77, -2.204], [-4.615, 9.77, -2.204], [0.0, 7.105, -2.204], [-3.077, 7.105, -2.204], [1.538, 4.441, -2.204], [-1.538, 4.441, -2.204], [-3.077, 12.434, -0.317], [0.0, 1.776, -0.317], [-1.538, 9.77, -0.317], [-4.615, 9.77, -0.317], [0.0, 7.105, -0.317], [-3.077, 7.105, -0.317], [1.538, 4.441, -0.317], [-1.538, 4.441, -0.317], [-4.615, 7.993, 0.307], [-3.077, 10.658, 0.307], [-3.077, 5.329, 0.307], [-1.538, 7.993, 0.307], [-1.538, 2.664, 0.307], [0.0, 5.329, 0.307], [0.0, 0.0, 0.307], [1.538, 2.664, 0.307], [-4.615, 7.993, 2.2], [-3.077, 10.658, 2.2], [-3.077, 5.329, 2.2], [-1.538, 7.993, 2.2], [-1.538, 2.664, 2.2], [0.0, 5.329, 2.2], [0.0, 0.0, 2.2], [1.538, 2.664, 2.2], [-3.077, 12.434, 2.831], [0.0, 1.776, 2.831], [-1.538, 9.77, 2.831], [-4.615, 9.77, 2.831], [0.0, 7.105, 2.831], [-3.077, 7.105, 2.831], [1.538, 4.441, 2.831], [-1.538, 4.441, 2.831], [-3.075, 12.433, 4.717], [0.002, 1.774, 4.717], [-1.539, 9.764, 4.719], [-4.614, 9.764, 4.719], [-0.001, 7.104, 4.722], [-3.08, 7.102, 4.721], [1.537, 4.442, 4.717], [-1.538, 4.441, 4.718], [-1.54, 11.538, 5.347], [1.544, 0.884, 5.344], [-0.003, 8.878, 5.356], [-3.076, 8.876, 5.351], [1.541, 6.219, 5.348], [-1.542, 6.216, 5.351], [3.074, 3.556, 5.343], [0.0, 3.549, 5.346], [3.073, 3.562, 7.226], [-4.605, 11.534, 7.228], [1.542, 6.226, 7.234], [-1.543, 11.532, 7.234], [-3.073, 8.872, 7.239], [0.002, 3.548, 7.231], [-1.544, 6.216, 7.239], [-0.005, 8.879, 7.247], [4.61, 2.662, 7.813], [0.006, 5.33, 7.838], [-4.612, 7.995, 7.865], [1.543, 2.655, 7.85], [-1.54, 7.984, 7.885], [1.531, 7.997, 7.884], [-3.076, 10.633, 7.889], [-1.541, 2.676, 7.884], [4.606, 2.664, 9.678], [0.017, 5.333, 9.712], [-4.614, 8.006, 9.758], [1.554, 2.648, 9.737], [-1.545, 7.969, 9.79], [1.52, 8.01, 9.788], [-1.535, 2.691, 9.797], [-3.074, 10.608, 9.809], [-1.548, 11.566, 10.332], [-4.631, 11.516, 10.348], [0.047, 3.571, 10.36], [3.086, 3.554, 10.338], [-1.521, 6.175, 10.378], [-0.037, 8.912, 10.397], [1.513, 6.245, 10.42], [-3.069, 8.812, 10.488], [-1.574, 11.813, 12.198], [-4.932, 11.356, 12.207], [0.206, 3.866, 12.22], [-1.275, 5.924, 12.24], [-0.159, 9.243, 12.256], [3.316, 3.413, 12.206], [1.237, 6.227, 12.339], [-3.011, 8.436, 12.478], [-3.423, 12.251, 13.463], [-1.922, 10.096, 13.5], [-1.588, 4.046, 13.533], [0.03, 2.124, 13.507], [-3.004, 6.237, 13.595], [-0.83, 7.644, 13.596], [1.942, 4.351, 13.62], [-4.538, 9.661, 13.671], [-2.88, 8.468, 15.122], [4.027, 2.964, 15.218], [1.191, 6.675, 15.299], [-0.26, 9.496, 15.402], [0.603, 3.467, 15.707], [-3.318, 10.894, 15.769], [-1.668, 6.478, 16.098], [2.887, 4.984, 16.101], [-0.642, 11.874, 16.223], [-3.778, 7.826, 17.574], [0.248, 0.726, 17.588], [-1.867, 4.298, 17.584], [-1.748, 9.14, 17.418], [2.594, 2.14, 17.487], [0.426, 5.551, 17.512], [-1.836, 6.626, 18.663], [-3.881, 10.248, 18.177], [0.217, 3.05, 18.121], [0.433, 8.048, 18.464], [-1.481, 11.5, 18.651], [2.557, 4.464, 18.642], [-2.512, 8.772, 19.846], [1.489, 1.515, 19.794], [-0.502, 4.81, 19.848], [-0.036, 9.972, 20.159], [3.842, 2.81, 20.006], [1.666, 6.399, 19.944], [-4.842, 9.69, 21.059], [-0.731, 2.498, 21.148], [-2.733, 6.032, 21.024], [-2.564, 11.057, 21.149], [1.632, 3.875, 21.274], [-0.513, 7.322, 21.02]]}, "structure_relaxed_in_r2scan": {"lattice_angstrom": [[4.615, 2.664, 0.0], [-6.153, 10.658, 0.0], [-1.776, 0.163, 36.88]], "species": ["Ni", "Ni", "Ni", "In", "In", "In", "In", "In", "In", "Ni", "Ni", "Ni", "Ni", "Ni", "Ni", "Ni", "Ni", "Ni", "Si", "Si", "Si", "Si", "Si", "Si", "Si", "Si", "C", "C", "C", "C", "C", "C", "C", "C", "Si", "Si", "Si", "Si", "Si", "Si", "Si", "Si", "C", "C", "C", "C", "C", "C", "C", "C", "Si", "Si", "Si", "Si", "Si", "Si", "Si", "Si", "C", "C", "C", "C", "C", "C", "C", "C", "Si", "Si", "Si", "Si", "Si", "Si", "Si", "Si", "C", "C", "C", "C", "C", "C", "C", "C", "Si", "Si", "Si", "Si", "Si", "Si", "Si", "Si", "C", "C", "C", "C", "C", "C", "C", "C", "Si", "Si", "Si", "Si", "Si", "Si", "Si", "Si", "C", "C", "C", "C", "C", "C", "C", "C", "Si", "Si", "Si", "Si", "Si", "Si", "Si", "Si", "C", "C", "C", "C", "C", "C", "C", "C", "Si", "Si", "Si", "Si", "Si", "Si", "Si", "Si", "C", "C", "C", "C", "C", "C", "C", "C", "Si", "Si", "Si", "Si", "Si", "Si", "Si", "Si", "C", "C", "C", "C", "C", "C", "C", "C", "Si", "Si", "Si", "Si", "Si", "Si", "Si", "Si", "Ni", "Ni", "Ni", "Ni", "Ni", "Ni", "Ni", "Ni", "Ni", "In", "In", "In", "In", "In", "In", "Ni", "Ni", "Ni", "Ni", "Ni", "Ni", "Ni", "Ni", "Ni", "Ni", "Ni", "In", "In", "In", "In", "In", "In", "Ni", "Ni", "Ni", "Ni", "Ni", "Ni", "Ni", "Ni", "Ni"], "cartesian_positions_angstrom": [[1.192, 4.859, -14.622], [-2.906, 11.931, -14.662], [-1.395, 8.058, -14.731], [-1.132, 3.574, -14.472], [-5.17, 10.574, -14.45], [-3.685, 6.725, -14.37], [2.045, 2.953, -13.249], [-2.081, 10.044, -13.227], [-0.038, 6.502, -13.208], [-0.271, 1.628, -12.818], [-2.312, 5.139, -12.577], [-4.396, 8.75, -12.578], [-2.285, 7.569, -12.429], [2.201, 5.405, -12.356], [-1.916, 12.522, -12.355], [-4.268, 11.268, -12.07], [-0.063, 4.0, -12.081], [-0.026, 8.869, -11.896], [-0.046, 1.752, -10.558], [-1.616, 4.487, -10.446], [-4.615, 9.681, -10.445], [-3.045, 12.428, -10.392], [1.547, 4.476, -10.393], [-3.033, 7.132, -10.378], [-1.544, 9.751, -10.338], [-0.02, 7.113, -10.332], [1.522, 0.871, -9.849], [-0.025, 3.55, -9.85], [3.061, 3.546, -9.776], [-1.533, 11.517, -9.724], [1.515, 6.239, -9.721], [0.023, 8.897, -9.723], [-1.534, 6.222, -9.703], [-3.072, 8.885, -9.704], [-0.004, 3.556, -7.928], [1.538, 0.884, -7.928], [3.077, 3.554, -7.896], [1.538, 6.224, -7.848], [-1.534, 11.544, -7.849], [-1.532, 6.219, -7.837], [-3.073, 8.888, -7.838], [0.009, 8.888, -7.839], [1.532, 2.662, -7.287], [-6.149, 10.665, -7.263], [-1.531, 2.667, -7.262], [0.005, 5.318, -7.242], [-3.085, 10.669, -7.242], [-4.611, 7.996, -7.221], [-3.074, 5.334, -7.221], [-1.53, 8.0, -7.222], [-4.615, 7.995, -5.337], [-3.083, 10.666, -5.351], [-3.075, 5.329, -5.336], [-1.535, 7.996, -5.337], [-1.532, 2.664, -5.362], [0.003, 5.32, -5.351], [0.003, 0.006, -5.362], [1.534, 2.663, -5.375], [-1.541, 11.551, -4.72], [1.536, 0.893, -4.722], [0.002, 8.883, -4.709], [-3.076, 8.886, -4.714], [1.541, 6.213, -4.72], [-1.534, 6.216, -4.714], [3.074, 3.551, -4.732], [0.002, 3.548, -4.721], [-1.538, 11.546, -2.831], [1.538, 0.888, -2.831], [0.0, 8.882, -2.831], [-3.077, 8.882, -2.831], [1.538, 6.217, -2.831], [-1.538, 6.217, -2.831], [3.077, 3.553, -2.831], [0.0, 3.553, -2.831], [-3.077, 12.434, -2.204], [0.0, 1.776, -2.204], [-1.538, 9.77, -2.204], [-4.615, 9.77, -2.204], [0.0, 7.105, -2.204], [-3.077, 7.105, -2.204], [1.538, 4.441, -2.204], [-1.538, 4.441, -2.204], [-3.077, 12.434, -0.317], [0.0, 1.776, -0.317], [-1.538, 9.77, -0.317], [-4.615, 9.77, -0.317], [0.0, 7.105, -0.317], [-3.077, 7.105, -0.317], [1.538, 4.441, -0.317], [-1.538, 4.441, -0.317], [-4.615, 7.993, 0.307], [-3.077, 10.658, 0.307], [-3.077, 5.329, 0.307], [-1.538, 7.993, 0.307], [-1.538, 2.664, 0.307], [0.0, 5.329, 0.307], [0.0, 0.0, 0.307], [1.538, 2.664, 0.307], [-4.615, 7.993, 2.2], [-3.077, 10.658, 2.2], [-3.077, 5.329, 2.2], [-1.538, 7.993, 2.2], [-1.538, 2.664, 2.2], [0.0, 5.329, 2.2], [0.0, 0.0, 2.2], [1.538, 2.664, 2.2], [-3.077, 12.434, 2.831], [0.0, 1.776, 2.831], [-1.538, 9.77, 2.831], [-4.615, 9.77, 2.831], [0.0, 7.105, 2.831], [-3.077, 7.105, 2.831], [1.538, 4.441, 2.831], [-1.538, 4.441, 2.831], [-3.075, 12.433, 4.72], [0.003, 1.774, 4.72], [-1.539, 9.766, 4.72], [-4.613, 9.765, 4.723], [0.001, 7.105, 4.724], [-3.077, 7.102, 4.723], [1.539, 4.442, 4.72], [-1.536, 4.44, 4.72], [-1.54, 11.539, 5.347], [1.545, 0.884, 5.344], [-0.002, 8.88, 5.354], [-3.074, 8.877, 5.35], [1.543, 6.219, 5.347], [-1.539, 6.216, 5.349], [3.076, 3.556, 5.342], [0.001, 3.549, 5.345], [3.074, 3.559, 7.23], [-4.603, 11.534, 7.233], [1.546, 6.224, 7.237], [-1.543, 11.533, 7.238], [-3.073, 8.873, 7.243], [0.004, 3.546, 7.235], [-1.542, 6.216, 7.24], [-0.004, 8.878, 7.249], [4.613, 2.663, 7.813], [0.009, 5.328, 7.83], [-4.611, 7.996, 7.861], [1.546, 2.654, 7.854], [-1.539, 7.984, 7.882], [1.533, 7.996, 7.878], [-3.075, 10.634, 7.893], [-1.537, 2.673, 7.883], [4.609, 2.662, 9.675], [0.016, 5.329, 9.701], [-4.615, 8.002, 9.753], [1.556, 2.65, 9.75], [-1.544, 7.967, 9.793], [1.529, 8.007, 9.787], [-1.531, 2.686, 9.804], [-3.071, 10.611, 9.823], [-1.542, 11.567, 10.336], [-4.632, 11.518, 10.358], [0.048, 3.573, 10.365], [3.092, 3.55, 10.352], [-1.516, 6.173, 10.374], [-0.031, 8.908, 10.391], [1.515, 6.24, 10.41], [-3.067, 8.808, 10.492], [-1.546, 11.828, 12.199], [-4.961, 11.368, 12.208], [0.194, 3.876, 12.223], [-1.265, 5.919, 12.236], [-0.155, 9.231, 12.244], [3.321, 3.374, 12.215], [1.218, 6.176, 12.31], [-3.018, 8.432, 12.479], [-3.422, 12.192, 13.478], [-1.924, 10.101, 13.485], [-1.644, 4.024, 13.501], [0.013, 2.143, 13.523], [-3.001, 6.255, 13.592], [-0.873, 7.663, 13.599], [1.957, 4.326, 13.624], [-4.509, 9.678, 13.677], [-2.901, 8.48, 15.143], [3.999, 2.969, 15.211], [1.162, 6.677, 15.276], [-0.269, 9.496, 15.394], [0.67, 3.46, 15.719], [-3.346, 10.878, 15.822], [-1.676, 6.473, 16.062], [2.925, 5.041, 16.061], [-0.698, 11.867, 16.213], [-3.786, 7.825, 17.555], [0.269, 0.756, 17.557], [-1.869, 4.328, 17.563], [-1.737, 9.111, 17.417], [2.626, 2.153, 17.494], [0.416, 5.584, 17.499], [-1.818, 6.664, 18.619], [-3.91, 10.222, 18.236], [0.225, 3.079, 18.123], [0.454, 8.064, 18.485], [-1.498, 11.481, 18.636], [2.56, 4.486, 18.588], [-2.495, 8.765, 19.841], [1.493, 1.543, 19.777], [-0.517, 4.845, 19.829], [-0.051, 9.993, 20.172], [3.849, 2.826, 19.953], [1.676, 6.379, 19.933], [-4.851, 9.704, 21.035], [-0.75, 2.519, 21.13], [-2.742, 6.047, 21.026], [-2.574, 11.051, 21.13], [1.622, 3.894, 21.224], [-0.515, 7.349, 21.035]]}}, {"contact_face": "(0001)", "contact_strains_percent": [-4.5, -4.5], "area_angstrom2": 57.4, "formula": "C56In24Ni52Si63", "electron_barrier_eV": 1.13, "hole_barrier_eV": 1.78, "interface_energy_J_per_m2": 0.89, "rough_electron_barrier_at_the_opposite_face_eV": 1.14, "k_mesh": [4, 4, 1], "largest_force_eV_per_angstrom": 0.096, "relaxation_settled": true, "thickest_mixed_layer_angstrom": 0.0, "contact_atoms": 76, "contact_atoms_over_3.6_angstrom_from_the_semiconductors": 52, "structure_from_the_learned_potential": {"lattice_angstrom": [[6.153, 5.329, 0.0], [-7.692, 2.664, 0.0], [-0.546, -2.099, 39.861]], "species": ["Ni", "Ni", "Ni", "Ni", "In", "In", "In", "In", "Ni", "Ni", "Ni", "Ni", "Ni", "Ni", "Ni", "Ni", "Si", "Si", "Si", "Si", "Si", "Si", "Si", "C", "C", "C", "C", "C", "C", "C", "Si", "Si", "Si", "Si", "Si", "Si", "Si", "C", "C", "C", "C", "C", "C", "C", "Si", "Si", "Si", "Si", "Si", "Si", "Si", "C", "C", "C", "C", "C", "C", "C", "Si", "Si", "Si", "Si", "Si", "Si", "Si", "C", "C", "C", "C", "C", "C", "C", "Si", "Si", "Si", "Si", "Si", "Si", "Si", "C", "C", "C", "C", "C", "C", "C", "Si", "Si", "Si", "Si", "Si", "Si", "Si", "C", "C", "C", "C", "C", "C", "C", "Si", "Si", "Si", "Si", "Si", "Si", "Si", "C", "C", "C", "C", "C", "C", "C", "Si", "Si", "Si", "Si", "Si", "Si", "Si", "C", "C", "C", "C", "C", "C", "C", "Si", "Si", "Si", "Si", "Si", "Si", "Si", "Ni", "Ni", "Ni", "Ni", "Ni", "Ni", "Ni", "In", "In", "In", "In", "Ni", "Ni", "Ni", "Ni", "Ni", "In", "In", "In", "In", "Ni", "Ni", "Ni", "Ni", "Ni", "Ni", "Ni", "Ni", "Ni", "Ni", "Ni", "Ni", "In", "In", "In", "In", "Ni", "Ni", "Ni", "Ni", "In", "In", "In", "In", "Ni", "Ni", "Ni", "Ni", "Ni", "Ni", "Ni", "Ni", "Ni", "Ni", "Ni", "Ni", "In", "In", "In", "In"], "cartesian_positions_angstrom": [[-1.988, 5.218, -14.998], [-4.754, 2.169, -15.126], [2.384, 3.376, -14.573], [-0.804, 0.535, -14.62], [2.996, 5.651, -13.601], [-4.138, 4.091, -13.433], [0.264, 2.571, -13.223], [-0.606, 7.096, -13.478], [-2.994, 6.449, -13.053], [-2.326, 2.509, -12.532], [0.776, 4.931, -12.629], [-1.506, 4.613, -12.769], [1.551, 7.143, -12.134], [2.637, 3.358, -11.951], [-0.979, 0.624, -12.017], [-6.144, 3.623, -11.73], [4.638, 4.347, -10.532], [1.437, 4.491, -10.431], [-3.046, 1.834, -10.43], [-1.529, 4.42, -10.513], [0.009, 7.109, -10.353], [-4.609, 4.417, -10.309], [0.014, 1.792, -10.289], [-1.549, 0.847, -9.833], [3.057, 3.574, -9.826], [1.563, 6.235, -9.759], [-1.524, 6.19, -9.808], [-3.058, 3.582, -9.742], [-0.03, 3.554, -9.737], [-6.156, 3.549, -9.647], [3.067, 3.562, -7.902], [-1.532, 0.867, -7.901], [1.546, 6.227, -7.863], [-1.54, 6.212, -7.901], [-3.068, 3.559, -7.861], [-0.007, 3.559, -7.857], [-6.15, 3.552, -7.804], [3.083, 5.328, -7.273], [0.0, 5.338, -7.256], [-1.538, 2.646, -7.26], [-3.084, 5.341, -7.266], [1.543, 2.676, -7.244], [-4.605, 2.664, -7.231], [6.147, 5.321, -7.248], [-4.61, 2.668, -5.34], [-3.075, 5.334, -5.359], [-1.538, 2.659, -5.355], [-0.001, 5.333, -5.355], [-0.005, -0.004, -5.348], [1.54, 2.676, -5.345], [3.076, 5.326, -5.365], [-6.156, 3.556, -4.723], [3.081, 3.555, -4.721], [-3.072, 3.556, -4.724], [-1.539, 6.216, -4.723], [-1.544, 0.883, -4.724], [-0.004, 3.556, -4.725], [1.541, 6.218, -4.724], [-6.153, 3.553, -2.831], [3.077, 3.553, -2.831], [-3.077, 3.553, -2.831], [-1.538, 6.217, -2.831], [-1.538, 0.888, -2.831], [0.0, 3.553, -2.831], [1.538, 6.217, -2.831], [0.0, 1.776, -2.204], [1.538, 4.441, -2.204], [-4.615, 4.441, -2.204], [4.615, 4.441, -2.204], [-3.077, 1.776, -2.204], [-1.538, 4.441, -2.204], [0.0, 7.105, -2.204], [0.0, 1.776, -0.317], [1.538, 4.441, -0.317], [-4.615, 4.441, -0.317], [4.615, 4.441, -0.317], [-3.077, 1.776, -0.317], [-1.538, 4.441, -0.317], [0.0, 7.105, -0.317], [-4.615, 2.664, 0.307], [-3.077, 5.329, 0.307], [-1.538, 2.664, 0.307], [0.0, 5.329, 0.307], [0.0, 0.0, 0.307], [1.538, 2.664, 0.307], [3.077, 5.329, 0.307], [-4.615, 2.664, 2.2], [-3.077, 5.329, 2.2], [-1.538, 2.664, 2.2], [0.0, 5.329, 2.2], [0.0, 0.0, 2.2], [1.538, 2.664, 2.2], [3.077, 5.329, 2.2], [0.0, 1.776, 2.831], [1.538, 4.441, 2.831], [-4.615, 4.441, 2.831], [4.615, 4.441, 2.831], [-3.077, 1.776, 2.831], [-1.538, 4.441, 2.831], [0.0, 7.105, 2.831], [-0.002, 1.763, 4.719], [1.534, 4.443, 4.719], [-4.6, 4.446, 4.723], [4.612, 4.446, 4.709], [-3.074, 1.776, 4.734], [-1.534, 4.428, 4.713], [0.006, 7.102, 4.7], [-6.141, 3.55, 5.317], [3.077, 3.566, 5.349], [-3.065, 3.551, 5.39], [-1.54, 6.213, 5.288], [-1.545, 0.879, 5.391], [0.004, 3.534, 5.346], [1.534, 6.22, 5.365], [-1.542, 6.21, 7.139], [-6.13, 3.552, 7.181], [3.071, 3.575, 7.231], [0.014, 3.518, 7.232], [1.508, 6.225, 7.261], [-3.049, 3.553, 7.308], [-1.547, 0.863, 7.311], [-0.048, 5.294, 7.795], [-7.636, 2.64, 7.791], [-3.075, 5.374, 7.842], [1.572, 2.643, 7.836], [-4.622, 2.684, 7.887], [-1.487, 2.633, 7.942], [3.007, 5.332, 7.946], [-0.424, 5.287, 9.636], [-1.278, 7.636, 9.642], [-2.9, 5.705, 9.7], [1.853, 2.516, 9.704], [-4.751, 2.919, 9.786], [-1.224, 2.522, 9.87], [2.664, 5.382, 9.882], [4.707, 5.647, 10.854], [0.717, 6.513, 11.016], [0.574, 3.817, 10.922], [-1.924, 4.305, 11.124], [-3.116, 2.07, 11.048], [3.254, 3.553, 11.149], [0.984, 1.062, 11.194], [-1.626, 6.712, 12.482], [-4.291, 3.725, 12.65], [-0.966, 2.374, 12.765], [2.503, 5.471, 12.797], [1.62, 2.911, 12.865], [-0.027, 4.778, 13.19], [3.843, 3.37, 13.766], [0.931, 1.082, 14.197], [-3.015, 2.271, 14.456], [1.65, 3.541, 15.335], [-1.994, 4.781, 15.163], [4.737, 5.519, 14.804], [0.621, 6.848, 14.603], [2.569, 5.822, 16.157], [-1.312, 7.044, 16.316], [-0.742, 2.568, 15.486], [-4.529, 4.019, 15.381], [0.206, 5.227, 16.734], [4.022, 3.739, 16.588], [-2.766, 2.873, 16.866], [1.011, 1.374, 16.691], [1.983, 4.018, 17.954], [-1.942, 5.232, 17.961], [4.809, 6.08, 17.31], [1.018, 7.547, 16.986], [2.599, 6.394, 18.6], [-0.944, 7.652, 18.714], [-0.408, 3.084, 18.161], [-4.496, 4.454, 18.201], [0.285, 5.466, 19.213], [4.25, 4.156, 19.153], [-2.658, 3.3, 19.572], [1.203, 1.837, 20.031], [2.034, 4.203, 20.642], [-1.678, 5.271, 20.857], [4.787, 6.599, 20.429], [1.356, 7.787, 20.991], [2.915, 6.075, 22.174], [-1.14, 7.715, 21.296], [-0.14, 3.332, 21.796], [-4.16, 4.898, 20.973], [0.512, 5.686, 22.284], [4.488, 4.228, 22.384], [-2.509, 3.052, 22.242], [1.47, 1.606, 22.479], [2.093, 3.986, 23.211], [-1.413, 4.889, 23.545], [5.231, 6.526, 22.858], [1.657, 7.535, 23.675], [3.502, 5.879, 24.606], [-0.881, 7.377, 23.871], [0.023, 2.917, 24.406], [-3.994, 4.747, 23.623]]}, "structure_relaxed_in_r2scan": {"lattice_angstrom": [[6.153, 5.329, 0.0], [-7.692, 2.664, 0.0], [-0.476, -2.196, 39.825]], "species": ["Ni", "Ni", "Ni", "Ni", "In", "In", "In", "In", "Ni", "Ni", "Ni", "Ni", "Ni", "Ni", "Ni", "Ni", "Si", "Si", "Si", "Si", "Si", "Si", "Si", "C", "C", "C", "C", "C", "C", "C", "Si", "Si", "Si", "Si", "Si", "Si", "Si", "C", "C", "C", "C", "C", "C", "C", "Si", "Si", "Si", "Si", "Si", "Si", "Si", "C", "C", "C", "C", "C", "C", "C", "Si", "Si", "Si", "Si", "Si", "Si", "Si", "C", "C", "C", "C", "C", "C", "C", "Si", "Si", "Si", "Si", "Si", "Si", "Si", "C", "C", "C", "C", "C", "C", "C", "Si", "Si", "Si", "Si", "Si", "Si", "Si", "C", "C", "C", "C", "C", "C", "C", "Si", "Si", "Si", "Si", "Si", "Si", "Si", "C", "C", "C", "C", "C", "C", "C", "Si", "Si", "Si", "Si", "Si", "Si", "Si", "C", "C", "C", "C", "C", "C", "C", "Si", "Si", "Si", "Si", "Si", "Si", "Si", "Ni", "Ni", "Ni", "Ni", "Ni", "Ni", "Ni", "In", "In", "In", "In", "Ni", "Ni", "Ni", "Ni", "Ni", "In", "In", "In", "In", "Ni", "Ni", "Ni", "Ni", "Ni", "Ni", "Ni", "Ni", "Ni", "Ni", "Ni", "Ni", "In", "In", "In", "In", "Ni", "Ni", "Ni", "Ni", "In", "In", "In", "In", "Ni", "Ni", "Ni", "Ni", "Ni", "Ni", "Ni", "Ni", "Ni", "Ni", "Ni", "Ni", "In", "In", "In", "In"], "cartesian_positions_angstrom": [[-2.0, 5.197, -15.034], [-4.821, 2.225, -15.185], [2.372, 3.354, -14.59], [-0.812, 0.557, -14.567], [2.986, 5.624, -13.569], [-4.13, 4.092, -13.44], [0.236, 2.594, -13.222], [-0.625, 7.082, -13.468], [-3.013, 6.445, -13.071], [-2.336, 2.485, -12.545], [0.752, 4.948, -12.595], [-1.525, 4.61, -12.738], [1.544, 7.17, -12.184], [2.63, 3.353, -11.95], [-0.973, 0.619, -12.002], [-6.153, 3.626, -11.741], [4.653, 4.342, -10.535], [1.442, 4.498, -10.426], [-3.058, 1.833, -10.439], [-1.518, 4.412, -10.504], [0.031, 7.098, -10.361], [-4.608, 4.404, -10.304], [0.027, 1.792, -10.276], [-1.544, 0.855, -9.836], [3.066, 3.567, -9.837], [1.571, 6.23, -9.726], [-1.514, 6.188, -9.801], [-3.054, 3.578, -9.731], [-0.018, 3.553, -9.722], [-6.149, 3.537, -9.646], [3.068, 3.556, -7.91], [-1.531, 0.866, -7.908], [1.55, 6.228, -7.854], [-1.532, 6.21, -7.904], [-3.067, 3.56, -7.863], [-0.005, 3.555, -7.858], [-6.148, 3.549, -7.808], [3.086, 5.322, -7.262], [0.003, 5.333, -7.243], [-1.537, 2.646, -7.252], [-3.079, 5.341, -7.262], [1.543, 2.673, -7.238], [-4.602, 2.668, -7.219], [6.15, 5.318, -7.246], [-4.608, 2.664, -5.34], [-3.077, 5.335, -5.361], [-1.537, 2.656, -5.357], [0.0, 5.331, -5.353], [-0.004, -0.004, -5.352], [1.544, 2.67, -5.349], [3.083, 5.325, -5.358], [-6.154, 3.553, -4.719], [3.08, 3.554, -4.717], [-3.071, 3.556, -4.72], [-1.538, 6.216, -4.718], [-1.538, 0.886, -4.717], [-0.0, 3.552, -4.721], [1.543, 6.213, -4.718], [-6.153, 3.553, -2.831], [3.077, 3.553, -2.831], [-3.077, 3.553, -2.831], [-1.538, 6.217, -2.831], [-1.538, 0.888, -2.831], [0.0, 3.553, -2.831], [1.538, 6.217, -2.831], [0.0, 1.776, -2.204], [1.538, 4.441, -2.204], [-4.615, 4.441, -2.204], [4.615, 4.441, -2.204], [-3.077, 1.776, -2.204], [-1.538, 4.441, -2.204], [0.0, 7.105, -2.204], [0.0, 1.776, -0.317], [1.538, 4.441, -0.317], [-4.615, 4.441, -0.317], [4.615, 4.441, -0.317], [-3.077, 1.776, -0.317], [-1.538, 4.441, -0.317], [0.0, 7.105, -0.317], [-4.615, 2.664, 0.307], [-3.077, 5.329, 0.307], [-1.538, 2.664, 0.307], [0.0, 5.329, 0.307], [0.0, 0.0, 0.307], [1.538, 2.664, 0.307], [3.077, 5.329, 0.307], [-4.615, 2.664, 2.2], [-3.077, 5.329, 2.2], [-1.538, 2.664, 2.2], [0.0, 5.329, 2.2], [0.0, 0.0, 2.2], [1.538, 2.664, 2.2], [3.077, 5.329, 2.2], [0.0, 1.776, 2.831], [1.538, 4.441, 2.831], [-4.615, 4.441, 2.831], [4.615, 4.441, 2.831], [-3.077, 1.776, 2.831], [-1.538, 4.441, 2.831], [0.0, 7.105, 2.831], [-0.003, 1.772, 4.726], [1.534, 4.449, 4.725], [-4.601, 4.45, 4.727], [4.609, 4.454, 4.713], [-3.076, 1.78, 4.745], [-1.536, 4.434, 4.717], [0.007, 7.112, 4.706], [-6.139, 3.56, 5.321], [3.075, 3.573, 5.344], [-3.064, 3.556, 5.394], [-1.54, 6.222, 5.282], [-1.545, 0.886, 5.389], [0.002, 3.542, 5.346], [1.53, 6.229, 5.37], [-1.54, 6.225, 7.129], [-6.129, 3.569, 7.192], [3.071, 3.589, 7.232], [0.01, 3.533, 7.238], [1.505, 6.236, 7.279], [-3.051, 3.571, 7.321], [-1.544, 0.879, 7.318], [-0.056, 5.308, 7.794], [-7.634, 2.651, 7.785], [-3.071, 5.396, 7.826], [1.571, 2.662, 7.838], [-4.623, 2.706, 7.913], [-1.49, 2.648, 7.956], [3.01, 5.348, 7.951], [-0.447, 5.295, 9.631], [-1.296, 7.621, 9.624], [-2.881, 5.73, 9.676], [1.763, 2.599, 9.704], [-4.761, 2.874, 9.823], [-1.26, 2.543, 9.881], [2.737, 5.395, 9.887], [4.752, 5.678, 10.879], [0.744, 6.453, 11.015], [0.496, 3.82, 10.968], [-1.969, 4.32, 11.14], [-3.105, 2.059, 11.094], [3.254, 3.526, 11.118], [1.072, 1.016, 11.134], [-1.585, 6.722, 12.514], [-4.287, 3.731, 12.648], [-0.959, 2.382, 12.754], [2.496, 5.428, 12.786], [1.624, 2.891, 12.853], [-0.029, 4.766, 13.309], [3.859, 3.372, 13.767], [0.924, 1.077, 14.186], [-3.0, 2.258, 14.388], [1.688, 3.517, 15.313], [-2.04, 4.785, 15.183], [4.722, 5.557, 14.795], [0.655, 6.888, 14.603], [2.545, 5.814, 16.139], [-1.31, 7.065, 16.28], [-0.721, 2.616, 15.476], [-4.533, 3.988, 15.388], [0.18, 5.197, 16.643], [4.021, 3.789, 16.591], [-2.796, 2.83, 16.826], [1.011, 1.383, 16.707], [1.948, 4.002, 17.922], [-1.951, 5.245, 17.942], [4.815, 6.112, 17.302], [0.993, 7.516, 17.036], [2.631, 6.348, 18.596], [-1.001, 7.647, 18.694], [-0.44, 3.11, 18.139], [-4.492, 4.475, 18.157], [0.276, 5.507, 19.125], [4.233, 4.152, 19.218], [-2.701, 3.3, 19.505], [1.211, 1.81, 19.982], [1.957, 4.188, 20.574], [-1.662, 5.227, 20.828], [4.822, 6.659, 20.412], [1.34, 7.791, 20.934], [2.915, 6.055, 22.089], [-1.162, 7.694, 21.26], [-0.116, 3.311, 21.868], [-4.173, 4.919, 20.966], [0.514, 5.689, 22.22], [4.47, 4.215, 22.324], [-2.524, 3.036, 22.169], [1.48, 1.548, 22.478], [2.087, 3.922, 23.101], [-1.372, 4.817, 23.539], [5.209, 6.518, 22.861], [1.668, 7.502, 23.627], [3.48, 5.744, 24.549], [-0.892, 7.325, 23.823], [0.093, 2.839, 24.45], [-3.949, 4.721, 23.611]]}}], "notes_on_the_results": {"notes": ["at this strain the contact's ideal crystal is unstable, and distorts in the cell as it does in the bulk; the interface energy is rough, since a thin film needn't distort just as that bulk does, and each 0.03 eV an atom between them is worth about 0.3 J/m², or 31% of the interface energy", "the search could add or remove atoms at the chemical potentials given, as if from a reservoir, and the interface energy includes what that gained; had the two crystals been their only source, with pure elements left over, the same cells would give 1.22 J/m², or less if those elements reacted in turn"]}, "run_times": ["structure search with the learned potential PET-MAD, 2 runs (195 to 211 atoms): 1,090 to 1,654 s each on 16 vCPUs (AMD EPYC).", "r²SCAN relaxation in our DFT code, 2 runs (195 to 211 atoms): 155 to 210 s each on 16 vCPUs (Intel Xeon).", "r²SCAN single point in our DFT code (211 atoms): 1,995 s on 16 vCPUs (Intel Xeon).", "r²SCAN single point in our DFT code (195 atoms): 270 s on 16 vCPUs (Intel Xeon).", "r²SCAN single points of the bulk references in our DFT code (6 atoms): 6 s on 16 vCPUs (Intel Xeon).", "relaxation of the strained bulk contact with the learned potential PET-MAD, 2 runs (6 atoms): 15 to 16 s each on 4 vCPUs (AMD EPYC).", "relaxations of a shaken bulk supercell with the learned potential PET-MAD, 2 runs (48 to 72 atoms): 43 to 117 s each on 16 vCPUs (AMD EPYC).", "r²SCAN relaxation of a bulk supercell of the contact in our DFT code, 2 runs (48 to 72 atoms): 74 to 119 s each on 16 vCPUs (Intel Xeon).", "r²SCAN single point of a bulk supercell of the contact in our DFT code, 4 runs (48 to 72 atoms): 12 to 93 s each on 16 vCPUs (AMD EPYC, Intel Xeon)."]}